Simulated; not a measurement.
{"formula": "RbKGa3", "space_group": "I4/mmm", "property": "effective masses", "method": {"name": "r²SCAN without spin–orbit coupling or phonons, as the bare bands' conductivity masses, averaged over each edge's carriers at 300 K", "program": "The DFT code and BoltzTraP2 26.3.1", "known_error": "In our tests against HSE06 with spin–orbit coupling, r²SCAN's mean masses were 8% off for the electrons of 12 semiconductors and 13% off for the holes of nine, which were mostly too light."}, "notes": ["A carrier's mass is the harmonic mean over directions.", "The distance to the next band is the least at one k-point, among the states within 0.1 eV of the edge.", "Coordinates of k are in the reciprocal axes of the conventional cell."], "caution": "The crystal's structure or ground state is in some doubt; see the notes after the results.", "structure": {"cell": {"a": 6.142, "c": 15.095}, "sites": [["Rb", "4d", 0, 0.5, 0.25], ["K", "4e", 0, 0, 0.3926], ["Ga", "4e", 0, 0, 0.1344], ["Ga", "8i", 0.294, 0, 0]], "relaxed_in": "r²SCAN", "starting_structure": "a calculated one from the Open Quantum Materials Database"}, "values": {"electron_mass_mₑ": 0.23, "electron_masses_by_direction_mₑ": {"in the ab plane": 0.19, "along c": 0.41}, "electron_density_of_states_mass_mₑ": 0.66, "effective_density_of_conduction_states_at_300_K_per_cm3": 1.3e+19, "conduction_bottom_at": "Γ", "distance_to_the_next_conduction_band_eV": 0.22, "hole_mass_mₑ": 0.86, "hole_masses_by_direction_mₑ": {"in the ab plane": 0.58, "along c": 15}, "hole_density_of_states_mass_mₑ": 2.0, "effective_density_of_valence_states_at_300_K_per_cm3": 7e+19, "valence_top_at": "zone-boundary point k = (0.5, 0.5, 0.5)", "distance_to_the_next_valence_band_eV": 0.5}, "ground_state": {"method": "r²SCAN", "program": "dft", "energy_above_hull_meV_per_atom": 6, "magnetic_order": "none"}, "notes_on_the_results": {"notes": ["The remaining notes are on the crystal's structure and ground state.", "In r²SCAN, a gap as narrow as this crystal's is often half the real one, or less."]}, "run_times": {"this_property": ["r²SCAN single point with band energies (10 atoms, 75 k-points, bands at 27 k-points): 18 s on 4 vCPUs (Intel Xeon).", "r²SCAN single point with band energies, 5 runs (10 atoms, 75 k-points): from 17 s (bands at 129 k-points) to 28 s (bands at 249 k-points) on 16 vCPUs (Intel Xeon), summing to 1.8 min.", "BoltzTraP2, band interpolation and Boltzmann transport (10 atoms, 3 bands, 625 irreducible k-points): 15 s on 4 vCPUs (AMD EPYC).", "Together these used 31 vCPU-minutes."]}}